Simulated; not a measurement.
{"formula": "Ti5SeTe3", "space_group": "I4/m", "property": "random alloy", "of": {"alloy": "Ti5(Se1-xTex)4", "x": 0.75}, "method": {"name": "r²SCAN on a special quasirandom cell of 54 atoms, at 0 K and without the entropy of mixing", "program": "The DFT code, and icet 4.0 for the arrangement", "known_error": "We have no test on such alloys, and in our tests on eight alloys of two metals, the mixing energy missed the measured or fitted one by 17 meV per atom on average, and by 48 in Cu–Au."}, "notes": ["In our tests on metals, r²SCAN made strong magnets' moments 14% too large on average, and gave moments to many that have no magnetic order, which can also shift a mixing energy.", "Without a U, r²SCAN's gap in a compound with moments on an open d shell can be several times too narrow, or missing.", "The distances are means over each shared site's 6 nearest atoms."], "values": {"mixing_energy_meV_per_atom": 13.0, "interaction_parameter_eV_per_shared_site": 0.156, "formation_energy_eV_per_atom": -0.873, "net_spin_moment_μB_per_atom": null, "mean_sizes_of_spin_moments_in_atomic_spheres_μB": {"Ti": 0.96}, "density_g_per_cm3": 5.81, "volume_Å3_per_atom": 22.28, "volume_above_vegards_law_percent": 1.6, "mean_nearest_neighbour_distances_Å": {"Ti–Se": 2.68, "Ti–Te": 2.85}}, "structure": {"cell": {"a": 10.175, "c": 3.875}, "sites": [["Ti", "2a", 0, 0, 0], ["Ti", "8h", 0.3166, 0.391, 0], [{"Se": 0.25, "Te": 0.75}, "8h", 0.0673, 0.2705, 0]], "relaxed_in": "r²SCAN", "starting_structure": "one between the relaxed Ti5Se4 and Ti5Te4, both begun in the structure of Ti5Se4, which is a calculated one from the Materials Project"}, "ground_state": {"method": "r²SCAN", "program": "dft", "energy_above_hull_meV_per_atom": 13}, "notes_on_the_results": {"notes": ["The mixing energy takes the end members on the cell's own k-points, and would be 13.1 meV per atom with them on their usual meshes. In our tests on small cells of metals, the k-points left errors of up to 4 meV per atom in the mixing energy.", "The cell's spins were started in the antiferromagnetic order that was found for Ti5Te4. No other start was tried, so a lower state may exist, and a real alloy's spins may be disordered. The mixing energy is taken from each end member's own lowest state, which for Ti5Se4 is antiferromagnetic.", "The structure is the supercell's average, in Ti5Se4's symmetry, and the atoms lie up to 0.31 Å from its sites. A learned potential took the relaxation's first steps, and DFT finished it.", "The formation energy is relative to ω-Ti (lower in r²SCAN than its usual form), trigonal Te and trigonal Se.", "The cell's net moment of 0.11 μB per atom doesn't count as a value, since it may depend on this one arrangement, and on how its spins were started."]}, "run_times": {"this_property": ["r²SCAN single point, 10 runs (9 atoms): from 8 s (192 k-points, light settings) to 92 s (192 k-points, spin-polarised, light settings) on 4 vCPUs (AMD EPYC), summing to 4.2 min.", "r²SCAN single point, 8 runs (spin-polarised): from 10 s (18 atoms, 96 k-points, light settings) to 87 s (18 atoms, 324 k-points) on 16 vCPUs (AMD EPYC), summing to 3.8 min.", "r²SCAN relaxation, 4 runs: from 10 s (9 atoms, 324 k-points, 6 steps) to 1.8 min (18 atoms, 140 k-points, spin-polarised, 8 steps) on 16 vCPUs (AMD EPYC), summing to 2.5 min.", "r²SCAN single point with band energies (18 atoms, 324 k-points, bands at 370 k-points, spin-polarised): 2.4 min on 16 vCPUs (AMD EPYC).", "The learned potential PET-MAD, first guess at the structure, which DFT may not use (9 atoms): 10 s on 4 vCPUs (AMD EPYC).", "r²SCAN single point, 13 runs (9 atoms): from 10 s (160 k-points, light settings) to 44 s (160 k-points, spin-polarised, light settings) on 4 vCPUs (Intel Xeon), summing to 4.4 min.", "r²SCAN single point, 16 runs: from 6 s (9 atoms, 160 k-points, spin-polarised, light settings) to 8.2 min (54 atoms, 80 k-points, spin-polarised) on 16 vCPUs, summing to 19 min.", "r²SCAN relaxation, 5 runs: from 7 s (9 atoms, 192 k-points, 5 steps) to 4.5 min (54 atoms, 48 k-points, spin-polarised, 4 steps) on 16 vCPUs, summing to 6.0 min.", "r²SCAN single point with band energies (18 atoms, 324 k-points, bands at 292 k-points, spin-polarised): 77 s on 16 vCPUs (AMD EPYC).", "The learned potential PET-OMat, relaxations of the shaken end members, with the choice of their supercell (54 atoms): 24 s on 4 vCPUs (AMD EPYC).", "icet and the learned potential PET-OMat, search for a special quasirandom structure, and its relaxation to start DFT from (54 atoms): 31 s on 4 vCPUs (AMD EPYC).", "r²SCAN relaxation, unconverged, 2 runs (54 atoms, 48 k-points, spin-polarised): 12 min (6 steps) and 20 min (7 steps) on 16 vCPUs (Intel Xeon).", "Together these used 18 vCPU-hours.", "Its runs, timed or not, include those on its pure end members."]}}